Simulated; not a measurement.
{"formula": "AuScSnS3", "space_group": "Pnma", "property": "infrared spectrum", "method": {"name": "r²SCAN, from the harmonic vibrations at Γ and the Born charges", "program": "dft", "known_error": "In our tests of r²SCAN on 200 measured infrared and Raman lines of 41 crystals, half of the frequencies were within 1.6% and nine in ten within 7%, soft ones worst, but no intensity was compared with a measurement."}, "notes": ["By symmetry, the optical modes are 12Ag + 6B1g + 12B2g + 6B3g, seen in Raman spectra alone; 11B1u + 5B2u + 11B3u, seen in infrared spectra alone; and 6Au, seen in neither.", "Only a few kinds of bond are examined in naming a mode's motion, so it may also stretch others.", "The lines are at their harmonic, transverse frequencies. Stability away from Γ wasn't calculated. Intensities are areas, averaged over directions and for a mole of the formula as it's written. A relative one has the largest as 100, and is null where symmetry forbids the line. Brackets give the direction of the field that is absorbed. Only the main shares of the kinetic energy are given.", "The values leave out spin–orbit coupling."], "caution": "Some of these results are doubtful; see the notes after them.", "values": {"infrared_active_lines": 27, "strongest_line_cm-1": 230, "its_intensity_km_per_mol": 782, "total_intensity_km_per_mol": 3780, "highest_polar_longitudinal_frequency_cm-1": 376, "lines": [{"frequency_cm-1": 33, "symmetry": "Ag", "relative_intensity": null, "raman_active": true, "kinetic_energy": "Au 50%, Sn 34%"}, {"frequency_cm-1": 38, "symmetry": "B3u (∥ a)", "relative_intensity": 0, "raman_active": false, "kinetic_energy": "Sn 71%, Au 17%"}, {"frequency_cm-1": 40, "symmetry": "B1g", "relative_intensity": null, "raman_active": true, "kinetic_energy": "Au 60%, Sn 31%", "motion": "shifts AuS₂ groups"}, {"frequency_cm-1": 44, "symmetry": "Au", "relative_intensity": null, "raman_active": false, "kinetic_energy": "Au 59%, S 19%"}, {"frequency_cm-1": 44, "symmetry": "Ag", "relative_intensity": null, "raman_active": true, "kinetic_energy": "Sn 65%, Au 27%"}, {"frequency_cm-1": 46, "symmetry": "B3g", "relative_intensity": null, "raman_active": true, "kinetic_energy": "Au 97%", "motion": "shifts AuS₂ groups"}, {"frequency_cm-1": 48, "symmetry": "B1u (∥ c)", "relative_intensity": 2, "raman_active": false, "kinetic_energy": "Au 61%, S 16%"}, {"frequency_cm-1": 55, "symmetry": "Au", "relative_intensity": null, "raman_active": false, "kinetic_energy": "S 35%, Au 34%, Sc 31%"}, {"frequency_cm-1": 56, "symmetry": "Ag", "relative_intensity": null, "raman_active": true, "kinetic_energy": "Au 74%", "motion": "shifts AuS₂ groups"}, {"frequency_cm-1": 56, "symmetry": "B2g", "relative_intensity": null, "raman_active": true, "kinetic_energy": "Au 96%", "motion": "shifts AuS₂ groups"}, {"frequency_cm-1": 59, "symmetry": "B2u (∥ b)", "relative_intensity": 0, "raman_active": false, "kinetic_energy": "Au 52%, S 21%, Sc 19%"}, {"frequency_cm-1": 60, "symmetry": "B1g", "relative_intensity": null, "raman_active": true, "kinetic_energy": "Sn 50%, Au 39%"}, {"frequency_cm-1": 64, "symmetry": "B1u (∥ c)", "relative_intensity": 13, "raman_active": false, "kinetic_energy": "Au 43%, Sn 40%"}, {"frequency_cm-1": 68, "symmetry": "B3g", "relative_intensity": null, "raman_active": true, "kinetic_energy": "Sn 88%"}, {"frequency_cm-1": 68, "symmetry": "Au", "relative_intensity": null, "raman_active": false, "kinetic_energy": "Sn 81%"}, {"frequency_cm-1": 68, "symmetry": "B2u (∥ b)", "relative_intensity": 0, "raman_active": false, "kinetic_energy": "Sn 53%, S 24%, Sc 18%"}, {"frequency_cm-1": 75, "symmetry": "B2g", "relative_intensity": null, "raman_active": true, "kinetic_energy": "Sn 50%, Au 40%"}, {"frequency_cm-1": 77, "symmetry": "B3u (∥ a)", "relative_intensity": 0, "raman_active": false, "kinetic_energy": "Au 61%, Sn 26%"}, {"frequency_cm-1": 80, "symmetry": "B3u (∥ a)", "relative_intensity": 0, "raman_active": false, "kinetic_energy": "Au 50%, S 22%, Sc 16%"}, {"frequency_cm-1": 81, "symmetry": "B2g", "relative_intensity": null, "raman_active": true, "kinetic_energy": "Sn 62%, Au 30%"}, {"frequency_cm-1": 84, "symmetry": "B1u (∥ c)", "relative_intensity": 8, "raman_active": false, "kinetic_energy": "Sn 36%, S 28%, Au 18%"}, {"frequency_cm-1": 91, "symmetry": "B1g", "relative_intensity": null, "raman_active": true, "kinetic_energy": "Sc 49%, S 44%"}, {"frequency_cm-1": 96, "symmetry": "Ag", "relative_intensity": null, "raman_active": true, "kinetic_energy": "Sn 65%, Au 20%"}, {"frequency_cm-1": 96, "symmetry": "B3g", "relative_intensity": null, "raman_active": true, "kinetic_energy": "Sc 53%, S 46%"}, {"frequency_cm-1": 97, "symmetry": "B3u (∥ a)", "relative_intensity": 1, "raman_active": false, "kinetic_energy": "S 48%, Sn 24%, Sc 24%"}, {"frequency_cm-1": 100, "symmetry": "B2g", "relative_intensity": null, "raman_active": true, "kinetic_energy": "Sn 37%, Sc 27%, S 22%"}, {"frequency_cm-1": 111, "symmetry": "B1u (∥ c)", "relative_intensity": 5, "raman_active": false, "kinetic_energy": "Sn 45%, S 33%, Sc 20%"}, {"frequency_cm-1": 129, "symmetry": "Ag", "relative_intensity": null, "raman_active": true, "kinetic_energy": "S 46%, Sc 39%"}, {"frequency_cm-1": 131, "symmetry": "B2g", "relative_intensity": null, "raman_active": true, "kinetic_energy": "S 40%, Sc 30%, Sn 24%"}, {"frequency_cm-1": 141, "symmetry": "B1u (∥ c)", "relative_intensity": 4, "raman_active": false, "kinetic_energy": "Sn 32%, S 31%, Sc 22%"}, {"frequency_cm-1": 142, "symmetry": "B3u (∥ a)", "relative_intensity": 0, "raman_active": false, "kinetic_energy": "Sc 31%, S 30%, Sn 29%"}, {"frequency_cm-1": 185, "symmetry": "B2u (∥ b)", "relative_intensity": 31, "raman_active": false, "kinetic_energy": "S 93%", "motion": "stretches Sc–S"}, {"frequency_cm-1": 185, "symmetry": "Ag", "relative_intensity": null, "raman_active": true, "kinetic_energy": "Sc 54%, S 35%"}, {"frequency_cm-1": 187, "symmetry": "B3g", "relative_intensity": null, "raman_active": true, "kinetic_energy": "S 96%", "motion": "stretches Sc–S"}, {"frequency_cm-1": 187, "symmetry": "B2g", "relative_intensity": null, "raman_active": true, "kinetic_energy": "Sc 57%, S 32%"}, {"frequency_cm-1": 187, "symmetry": "Au", "relative_intensity": null, "raman_active": false, "kinetic_energy": "S 94%", "motion": "stretches Sc–S"}, {"frequency_cm-1": 189, "symmetry": "B1g", "relative_intensity": null, "raman_active": true, "kinetic_energy": "S 94%", "motion": "stretches Sc–S"}, {"frequency_cm-1": 205, "symmetry": "B1g", "relative_intensity": null, "raman_active": true, "kinetic_energy": "S 87%", "motion": "turns AuS₂ groups"}, {"frequency_cm-1": 206, "symmetry": "B2u (∥ b)", "relative_intensity": 8, "raman_active": false, "kinetic_energy": "S 88%", "motion": "turns AuS₂ groups"}, {"frequency_cm-1": 206, "symmetry": "Au", "relative_intensity": null, "raman_active": false, "kinetic_energy": "S 86%", "motion": "turns AuS₂ groups"}, {"frequency_cm-1": 208, "symmetry": "B3g", "relative_intensity": null, "raman_active": true, "kinetic_energy": "S 87%", "motion": "turns AuS₂ groups"}, {"frequency_cm-1": 222, "symmetry": "Ag", "relative_intensity": null, "raman_active": true, "kinetic_energy": "S 85%", "motion": "stretches Sc–S"}, {"frequency_cm-1": 228, "symmetry": "B2g", "relative_intensity": null, "raman_active": true, "kinetic_energy": "S 86%", "motion": "stretches Sc–S"}, {"frequency_cm-1": 230, "symmetry": "B2u (∥ b)", "relative_intensity": 100, "raman_active": false, "kinetic_energy": "S 53%, Sc 46%", "motion": "stretches Sc–S"}, {"frequency_cm-1": 230, "symmetry": "Au", "relative_intensity": null, "raman_active": false, "kinetic_energy": "S 55%, Sc 44%", "motion": "stretches Sc–S"}, {"frequency_cm-1": 231, "symmetry": "B3u (∥ a)", "relative_intensity": 87, "raman_active": false, "kinetic_energy": "S 85%", "motion": "stretches Sc–S and Sn–S"}, {"frequency_cm-1": 232, "symmetry": "B3g", "relative_intensity": null, "raman_active": true, "kinetic_energy": "S 60%, Sc 40%", "motion": "stretches Sc–S"}, {"frequency_cm-1": 232, "symmetry": "B1g", "relative_intensity": null, "raman_active": true, "kinetic_energy": "S 57%, Sc 43%", "motion": "stretches Sc–S"}, {"frequency_cm-1": 248, "symmetry": "B1u (∥ c)", "relative_intensity": 14, "raman_active": false, "kinetic_energy": "S 77%, Sc 21%", "motion": "stretches Sc–S"}, {"frequency_cm-1": 253, "symmetry": "Ag", "relative_intensity": null, "raman_active": true, "kinetic_energy": "S 83%", "motion": "stretches Sc–S and Sn–S"}, {"frequency_cm-1": 254, "symmetry": "B2g", "relative_intensity": null, "raman_active": true, "kinetic_energy": "S 77%", "motion": "stretches Sc–S and Sn–S"}, {"frequency_cm-1": 259, "symmetry": "B1u (∥ c)", "relative_intensity": 32, "raman_active": false, "kinetic_energy": "S 80%, Sc 20%", "motion": "stretches Sc–S"}, {"frequency_cm-1": 270, "symmetry": "B3u (∥ a)", "relative_intensity": 62, "raman_active": false, "kinetic_energy": "S 76%, Sc 22%", "motion": "stretches Sc–S"}, {"frequency_cm-1": 276, "symmetry": "Ag", "relative_intensity": null, "raman_active": true, "kinetic_energy": "S 85%", "motion": "stretches Sc–S and Sn–S"}, {"frequency_cm-1": 276, "symmetry": "B3u (∥ a)", "relative_intensity": 6, "raman_active": false, "kinetic_energy": "S 77%, Sc 22%", "motion": "stretches Sc–S"}, {"frequency_cm-1": 282, "symmetry": "B1u (∥ c)", "relative_intensity": 35, "raman_active": false, "kinetic_energy": "S 73%, Sc 20%", "motion": "stretches Sc–S and Sn–S"}, {"frequency_cm-1": 284, "symmetry": "B3u (∥ a)", "relative_intensity": 7, "raman_active": false, "kinetic_energy": "S 55%, Sc 42%", "motion": "stretches Sc–S"}, {"frequency_cm-1": 285, "symmetry": "B1u (∥ c)", "relative_intensity": 18, "raman_active": false, "kinetic_energy": "S 49%, Sc 48%", "motion": "stretches Sc–S"}, {"frequency_cm-1": 287, "symmetry": "B2g", "relative_intensity": null, "raman_active": true, "kinetic_energy": "S 97%", "motion": "stretches Sn–S and Sc–S"}, {"frequency_cm-1": 308, "symmetry": "Ag", "relative_intensity": null, "raman_active": true, "kinetic_energy": "Sc 49%, S 48%", "motion": "stretches Sc–S"}, {"frequency_cm-1": 325, "symmetry": "B2g", "relative_intensity": null, "raman_active": true, "kinetic_energy": "Sc 54%, S 45%", "motion": "stretches Sc–S"}, {"frequency_cm-1": 345, "symmetry": "B1u (∥ c)", "relative_intensity": 44, "raman_active": false, "kinetic_energy": "S 82%, Au 16%", "motion": "stretches Au–S antisymmetrically"}, {"frequency_cm-1": 345, "symmetry": "B2g", "relative_intensity": null, "raman_active": true, "kinetic_energy": "S 97%", "motion": "stretches Au–S symmetrically"}, {"frequency_cm-1": 348, "symmetry": "Ag", "relative_intensity": null, "raman_active": true, "kinetic_energy": "S 83%, Au 15%", "motion": "stretches Au–S antisymmetrically"}, {"frequency_cm-1": 358, "symmetry": "B3u (∥ a)", "relative_intensity": 3, "raman_active": false, "kinetic_energy": "S 85%", "motion": "stretches Au–S"}, {"frequency_cm-1": 369, "symmetry": "B1u (∥ c)", "relative_intensity": 0, "raman_active": false, "kinetic_energy": "S 99%", "motion": "stretches Au–S symmetrically"}, {"frequency_cm-1": 369, "symmetry": "Ag", "relative_intensity": null, "raman_active": true, "kinetic_energy": "S 98%", "motion": "stretches Au–S symmetrically"}, {"frequency_cm-1": 375, "symmetry": "B3u (∥ a)", "relative_intensity": 1, "raman_active": false, "kinetic_energy": "S 86%", "motion": "stretches Au–S antisymmetrically"}, {"frequency_cm-1": 377, "symmetry": "B2g", "relative_intensity": null, "raman_active": true, "kinetic_energy": "S 87%", "motion": "stretches Au–S antisymmetrically"}]}, "structure": {"cell": {"a": 9.774, "b": 3.814, "c": 14.372}, "sites": [["Au", "4c", 0.1848, 0.25, 0.145], ["Sc", "4c", 0.1549, 0.25, 0.4577], ["Sn", "4c", 0.0329, 0.25, 0.7997], ["S", "4c", 0.0055, 0.25, 0.606], ["S", "4c", 0.1716, 0.25, 0.9852], ["S", "4c", 0.2785, 0.25, 0.2929]], "relaxed_in": "r²SCAN", "starting_structure": "a calculated one from the Open Quantum Materials Database"}, "ground_state": {"method": "r²SCAN", "program": "dft", "energy_above_hull_meV_per_atom": 31, "magnetic_order": "none"}, "notes_on_the_results": {"notes": ["The second strongest line, at 231 cm⁻¹, is 87% as strong as the strongest, so a small error could make them change places.", "The Born charges, as means over directions and each element's atoms, are 0.40 for Au, 4.16 for Sc, 3.77 for Sn and −2.77 for S. A line's dipole needn't follow from the mean Born charges, since their principal values run from −0.32 to 1.44 for Au, from 3.30 to 4.75 for Sc and from −4.25 to −1.90 for S.", "The remaining notes are on the crystal's structure and ground state.", "In r²SCAN, a gap as narrow as this crystal's is often half the real one, or less."]}, "run_times": {"this_property": ["r²SCAN DFPT Γ-point phonons, permittivity and Born charges with their ground state (24 atoms, 48 k-points, further k-points of its own for the field's response): 5.0 min on 16 vCPUs (Intel Xeon)."]}}